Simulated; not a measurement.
{"formula": "Ba2ZnSbAs", "space_group": "P2_1/m", "property": "refractive index and optical absorption", "method": {"name": "r²SCAN+rVV10 by independent particles, moved to HSE06's gap, without excitons, local fields, phonons or spin–orbit coupling", "program": "dft", "known_error": "In our tests on 54 crystals with direct gaps over 1.2 eV, it missed the refractive index measured below the gap by 3% on average, while Abbe numbers were about a quarter too high, and absorption near the edge was often only half the measured."}, "notes": ["If p, d or f levels of Sb form a band edge, spin–orbit coupling mixes them, which can brighten a weak or forbidden transition, though not one that parity forbids, and can shrink the spread between polarisations.", "The remaining notes are on the crystal's structure and ground state.", "Without spin–orbit coupling, a narrow gap in r²SCAN+rVV10 of a compound of Sb, Te, Hg or Tl can be too wide as well as too narrow."], "values": {"refractive_index_at_long_wavelengths": 3.11, "electronic_permittivity": 9.65, "refractive_index_at_589_nm": 3.67, "refractive_index_at_589_nm_by_polarisation": {"at 48° from a": 3.44, "at 31° from c": 3.58, "along b": 4.04}, "birefringence_at_long_wavelengths": 0.566, "birefringence_at_589_nm": 0.604, "abbe_number": null, "onset_of_direct_absorption_at_1_per_μm_eV": 1.35, "onset_above_band_gap_eV": 0.5, "onset_of_direct_absorption_at_10_per_μm_eV": 1.69, "direct_absorption_at_589_nm_per_μm": 26, "efficiency_of_an_ideal_solar_cell_0.5_μm_thick_by_direct_absorption_percent": 18.4}, "structure": {"cell": {"a": 7.793, "b": 4.619, "c": 10, "beta": 106.35}, "sites": [["Ba", "2e", 0.195, 0.25, 0.3997], ["Ba", "2e", 0.2378, 0.25, 0.965], ["Zn", "2e", 0.5135, 0.25, 0.7354], ["Sb", "2e", 0.6757, 0.25, 0.305], ["As", "2e", 0.8265, 0.25, 0.8266]], "relaxed_in": "r²SCAN+rVV10", "starting_structure": "a calculated one from the Alexandria database"}, "ground_state": {"method": "r²SCAN+rVV10", "program": "dft", "energy_above_hull_meV_per_atom": 38, "magnetic_order": "none"}, "notes_on_the_results": {"notes": ["Every transition is moved up by 0.29 eV, which makes the least direct gap 0.84 eV, as in HSE06. That is also its band gap.", "The transition across r²SCAN+rVV10's least direct gap, at Γ, is forbidden or nearly so: its Kane energy 2|p|²/m is under 0.01 eV. The first transition at that point whose mean Kane energy is 1 eV or more lies 0.64 eV higher.", "Direct absorption that is under 1 per μm, but can still matter in a thick piece, begins at the least direct gap of 0.84 eV.", "Some polarisation reaches 1 per μm at 1.23 eV, and at 1.63 eV all of them do, a spread of 0.40 eV. The first polarisation lies along b and the last at 25° from a, 90° apart.", "Up to 8 eV, the mean ε₂, smoothed by 0.1 eV, has a peak of 10 at 2.5 eV.", "Light of 589 nm lies above the direct gap, so the index there is the real part of a complex one, which we haven't tested and which can change fast with the wavelength. The mean index doesn't rise from 656 nm to 486, where it is 3.86 and 3.21, so it has no Abbe number.", "Sunlight (AM1.5G) offers 52.4 mA/cm² above the band gap of 0.84 eV, of which a film 500 nm thick on a mirror, with no reflection at its front, absorbs 36.4. With only the radiative loss of a perfect absorber with that gap, a film's efficiency would be 18.4%.", "The onsets share the error of HSE06's gap. In our tests on 27 semiconductors to which it gave under 1 eV, HSE06 missed the measured gap by 0.2 eV on average."]}, "run_times": {"this_property": ["HSE06 single point with band energies (10 atoms, 50 k-points, bands at 7 k-points): 35 s on 16 vCPUs (AMD EPYC).", "r²SCAN+rVV10 single point with independent-particle optics, 2 runs (10 atoms, 96 k-points): 62 s (1 k-point for the optics, 38 empty bands) and 42 min (80 empty bands, k·p interpolation between the k-points) on 4 vCPUs (AMD EPYC).", "Together these used 3.0 vCPU-hours."]}}